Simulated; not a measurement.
{"formula": "Ca2AuGe2", "space_group": "C2/m", "property": "Bader charges", "method": {"name": "r²SCAN, with Bader's analysis of the density", "program": "our DFT code", "known_error": "In our tests on over 100 crystals, our DFT code's and VASP's mean charges of an element differed by 0.01 e in the median, and by about 0.3 e at most, in perchlorates, where our DFT code's match a calculation with all the electrons."}, "notes": ["Sites are numbered by element in the order of the structure's list, and are given only where an element's atoms differ by 0.05 e or more.", "A Bader charge is not an oxidation state: in a salt it's usually smaller, and in an alloy it also counts how the atoms share the space.", "Our own script averages the atoms' charges, and gives any maximum of the density on a bond between two like atoms of a non-metal or metalloid to those atoms.", "Electrons between the atoms, as in an electride, count as an atom's unless the density has a maximum there.", "The values leave out spin–orbit coupling."], "structure": {"cell": {"a": 10.72, "b": 4.467, "c": 10.757, "beta": 118.54}, "sites": [["Ca", "4i", 0.0231, 0, 0.3315], ["Ca", "4i", 0.1895, 0, 0.108], ["Au", "4i", 0.2662, 0, 0.6632], ["Ge", "4i", 0.3671, 0, 0.4423], ["Ge", "4i", 0.4813, 0, 0.1083]], "relaxed_in": "r²SCAN", "starting_structure": "a calculated one from the Alexandria database"}, "values": {"mean_charges_e": {"Ca": 1.39, "Au": -1.11, "Ge": -0.83}, "charges_of_unlike_sites_e": {"Ge1": -0.43, "Ge2": -1.24}, "mean_basin_volumes_Å3": {"Ca": 14.4, "Au": 28.3, "Ge": 28.1}}, "ground_state": {"method": "r²SCAN", "program": "our DFT code", "energy_above_hull_meV_per_atom": 11, "magnetic_order": "none"}, "run_times": {"this_property": ["Our DFT code, r²SCAN single point with Bader charges (10 atoms, 450 k-points): 17 s on 16 vCPUs (AMD EPYC)."]}}